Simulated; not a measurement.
{"formula": "CaMg30FeO32", "space_group": "P4/mmm", "property": "electric field gradients and quadrupole couplings", "method": {"name": "r²SCAN+U (U = 2.5 eV on Fe)", "program": "dft", "known_error": "In our tests on 74 crystals, none a known magnet or with a U, 83 quadrupole couplings lay typically 10% from the measured ones, but small ones can be far off, and in four salts with nearly degenerate d orbitals Fe's Mössbauer splittings were mostly 1.6 to 3 times too large."}, "notes": ["The gradients are for atoms at rest. Vzz is the tensor's principal value of largest size. A coupling is the size of eQVzz/h, for the isotope's tabulated quadrupole moment Q (Stone, IAEA, INDC(NDS)-0833, 2021). A site's number counts its element's sites in the structure's order.", "The gradients are those of the magnetic state, whose order, uneven filling of the orbitals or slight distortion can give a site a gradient or an asymmetry that the structure's symmetry forbids. Where it makes a site's atoms differ, the largest is given. An NQR line leaves out the hyperfine field of that order, which would split it.", "The remaining notes are on the crystal's structure and ground state.", "In our tests on oxides, the gap in r²SCAN with a U missed measured ones by 0.5 eV on average, and was about as often too wide as too narrow.", "r²SCAN+U can choose the wrong magnetic order, or give one to a crystal that really has none."], "caution": "The crystal's structure or ground state is in some doubt; see the notes after the results.", "values": {"sites": {"Ca": {"Vzz_1e21_V_per_m2": 0.35, "asymmetry": 0.0, "isotope": "43Ca", "quadrupole_coupling_size_MHz": 0.346, "highest_NQR_line_MHz": 0.074}, "Mg1": {"Vzz_1e21_V_per_m2": 0.181, "asymmetry": 0.0, "Vzz_axis": "along c (towards a neighbouring O)", "isotope": "25Mg", "quadrupole_coupling_size_MHz": 0.869, "highest_NQR_line_MHz": 0.261}, "Mg2": {"Vzz_1e21_V_per_m2": 0.085, "asymmetry": 0.0, "Vzz_axis": "along c (towards a neighbouring O)", "isotope": "25Mg", "quadrupole_coupling_size_MHz": 0.41, "highest_NQR_line_MHz": 0.123}, "Mg3": {"Vzz_1e21_V_per_m2": -0.92, "asymmetry": 0.49, "Vzz_axis": "at right angles to c (towards a neighbouring O)", "isotope": "25Mg", "quadrupole_coupling_size_MHz": 4.4, "highest_NQR_line_MHz": 1.27}, "Mg4": {"Vzz_1e21_V_per_m2": -1.7, "asymmetry": 0.18, "Vzz_axis": "at right angles to c (towards a neighbouring O)", "isotope": "25Mg", "quadrupole_coupling_size_MHz": 8.16, "highest_NQR_line_MHz": 2.43}, "Mg5": {"Vzz_1e21_V_per_m2": 0.21, "asymmetry": 0.29, "Vzz_axis": "at right angles to c", "isotope": "25Mg", "quadrupole_coupling_size_MHz": 0.991, "highest_NQR_line_MHz": 0.293}, "Mg6": {"Vzz_1e21_V_per_m2": 0.141, "asymmetry": 0.37, "Vzz_axis": "at right angles to c", "isotope": "25Mg", "quadrupole_coupling_size_MHz": 0.677, "highest_NQR_line_MHz": 0.198}, "Mg7": {"Vzz_1e21_V_per_m2": 0.166, "asymmetry": 0.74, "Vzz_axis": "at 24° to its shortest bond (to O)", "isotope": "25Mg", "quadrupole_coupling_size_MHz": 0.801, "highest_NQR_line_MHz": 0.221}, "Mg8": {"Vzz_1e21_V_per_m2": -0.142, "asymmetry": 0.77, "Vzz_axis": "along c (towards a neighbouring O)", "isotope": "25Mg", "quadrupole_coupling_size_MHz": 0.681, "highest_NQR_line_MHz": 0.187}, "Fe": {"Vzz_1e21_V_per_m2": 12.9, "asymmetry": 0.0}, "O1": {"Vzz_1e21_V_per_m2": -0.98, "asymmetry": 0.0, "isotope": "17O", "quadrupole_coupling_size_MHz": 0.609, "highest_NQR_line_MHz": 0.183}, "O2": {"Vzz_1e21_V_per_m2": -0.24, "asymmetry": 0.0, "isotope": "17O", "quadrupole_coupling_size_MHz": 0.149, "highest_NQR_line_MHz": 0.045}, "O3": {"Vzz_1e21_V_per_m2": 0.58, "asymmetry": 0.19, "isotope": "17O", "quadrupole_coupling_size_MHz": 0.358, "highest_NQR_line_MHz": 0.106}, "O4": {"Vzz_1e21_V_per_m2": -2.55, "asymmetry": 0.01, "isotope": "17O", "quadrupole_coupling_size_MHz": 1.58, "highest_NQR_line_MHz": 0.473}, "O5": {"Vzz_1e21_V_per_m2": 0.65, "asymmetry": 0.36, "isotope": "17O", "quadrupole_coupling_size_MHz": 0.404, "highest_NQR_line_MHz": 0.118}, "O6": {"Vzz_1e21_V_per_m2": 0.36, "asymmetry": 0.37, "isotope": "17O", "quadrupole_coupling_size_MHz": 0.224, "highest_NQR_line_MHz": 0.066}, "O7": {"Vzz_1e21_V_per_m2": -0.22, "asymmetry": 0.75, "isotope": "17O", "quadrupole_coupling_size_MHz": 0.139, "highest_NQR_line_MHz": 0.038}, "O8": {"Vzz_1e21_V_per_m2": 0.111, "asymmetry": 0.58, "isotope": "17O", "quadrupole_coupling_size_MHz": 0.069, "highest_NQR_line_MHz": 0.02}}}, "structure": {"cell": {"a": 8.477, "c": 8.448}, "sites": [["Ca", "1a", 0, 0, 0], ["Mg", "1c", 0.5, 0.5, 0], ["Mg", "1d", 0.5, 0.5, 0.5], ["Mg", "2e", 0, 0.5, 0.5], ["Mg", "2f", 0, 0.5, 0], ["Mg", "4j", 0.2531, 0.2531, 0], ["Mg", "4k", 0.25, 0.25, 0.5], ["Mg", "8s", 0.2547, 0, 0.253], ["Mg", "8t", 0.2506, 0.5, 0.2506], ["Fe", "1b", 0, 0, 0.5], ["O", "2g", 0, 0, 0.262], ["O", "2h", 0.5, 0.5, 0.2502], ["O", "4i", 0, 0.5, 0.251], ["O", "4l", 0.2623, 0, 0], ["O", "4m", 0.2591, 0, 0.5], ["O", "4n", 0.2522, 0.5, 0], ["O", "4o", 0.2514, 0.5, 0.5], ["O", "8r", 0.2496, 0.2496, 0.2499]], "relaxed_in": "r²SCAN+U (U = 2.5 eV on Fe)", "starting_structure": "a calculated one from the Materials Project"}, "ground_state": {"method": "r²SCAN+U", "program": "dft", "energy_above_hull_meV_per_atom": 19, "magnetic_order": "ferromagnetic", "kind_of_order_is_decided_in_this_method": false}, "notes_on_the_results": {"notes": ["The remaining notes are on the crystal's structure and ground state.", "The lowest calculated mixture of competing phases rests on the fitted energy of Fe, with which that metal's compounds are usually off by 0.1 eV for each of its atoms, and seldom by over 0.3. Alloys and other metal-rich compounds of Fe are left out in r²SCAN+U, and one of them might lower the mixture.", "The magnetic order is undecided, since the lowest states are too close to rank with confidence. The spins lie 8.4 Å or more apart and hardly couple, so they would be paramagnetic at all but the lowest temperatures.", "The electrons with a U may settle in several states, and this is the lowest that a search found in this cell."]}, "run_times": {"this_property": ["r²SCAN+U single point with electric field gradients (64 atoms, 128 k-points, spin-polarised): 1.7 min on 16 vCPUs (AMD EPYC)."]}}